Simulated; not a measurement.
{"formula": "Pb3Mn5V2O16", "space_group": "P-3m1", "property": "band gap and magnetic moments under pressure", "method": {"name": "r²SCAN+U (U = 1.7 eV on Mn and 1 eV on V), from cells of slightly less and more volume with the shape and atoms relaxed, at 0 K", "program": "dft", "known_error": "In our tests of r²SCAN on nine mostly stiff crystals without moments, the gap's dE/d ln V was on average 1.0 eV from the measured one and its dE/dP 7 meV per GPa, though a soft crystal's error per GPa can be many times that, and those tests say nothing of a magnet's slopes."}, "notes": ["The slopes leave out spin–orbit coupling, which can change them.", "The remaining notes are on the crystal's structure and ground state.", "In our tests on oxides of divalent Mn or Ni, the gap in r²SCAN with a U was mostly too narrow, by up to 1.8 eV.", "r²SCAN+U can choose the wrong magnetic order, or give one to a crystal that really has none."], "caution": "Some of these results are doubtful; see the notes after them.", "structure": {"cell": {"a": 5.732, "c": 11.391}, "sites": [["Pb", "1a", 0, 0, 0], ["Pb", "2d", "1/3", "2/3", 0.2354], ["Mn", "2c", 0, 0, 0.3091], ["Mn", "3f", 0.5, 0, 0.5], ["V", "2d", "1/3", "2/3", 0.8628], ["O", "2d", "1/3", "2/3", 0.0088], ["O", "2d", "1/3", "2/3", 0.5844], ["O", "6i", 0.1664, 0.8336, 0.8168], ["O", "6i", 0.1773, 0.8227, 0.4071]], "relaxed_in": "r²SCAN+U (U = 1.7 eV on Mn and 1 eV on V)", "starting_structure": "a measured one from the Crystallography Open Database"}, "values": {"gap_slope_with_pressure_meV_per_GPa": -5.2, "gap_slope_with_log_volume_eV": 0.66, "least_direct_gap_slope_with_log_volume_eV": 0.42, "log_moment_slope_with_log_volume": 0.23, "hydrostatic_bulk_modulus_GPa": 125}, "ground_state": {"method": "r²SCAN+U", "program": "dft", "energy_above_hull_meV_per_atom": 0, "band_gap_eV": 0.85, "band_gap_with_spin_orbit_eV": 0.82, "magnetic_order": "ferromagnetic", "kind_of_order_is_decided_in_this_method": false}, "notes_on_the_results": {"notes": ["With 2% less and more volume (steps of 0.02 in ln V), and the shape and atoms relaxed, in the same magnetic order, the pressure changes by +2.64 and −2.38 GPa, which is a bulk modulus of 125 GPa. Each 1% of volume changes a by 0.31% and c by 0.38%.", "The r²SCAN+U gap changes by −16 meV when squeezed and by +11 meV when stretched, so dE/d ln V is 0.66 eV and dE/dP is −5.2 meV per GPa.", "The least direct gap changes by −10 meV when squeezed and by +6 meV when stretched, so its dE/d ln V is 0.42 eV and its dE/dP is −3.4 meV per GPa.", "The integral of the spin density's size, which is 0.77 μB per atom, changes by −0.44% when squeezed and by +0.48% when stretched, so d ln m/d ln V is 0.23. The net moment doesn't change.", "A slope of under 1 eV in the volume is within the method's error, so even its sign is unsure.", "The remaining notes are on the crystal's structure and ground state.", "The magnetic order is undecided, since the lowest states are too close to rank with confidence."]}, "run_times": {"this_property": ["r²SCAN+U relaxation in a fixed cell, 5 runs (26 atoms, 196 k-points, spin-polarised): from 33 s (2 steps) to 2.0 min (5 steps) on 16 vCPUs, summing to 5.8 min.", "r²SCAN+U single point with band energies, 3 runs (26 atoms, 196 k-points, bands at 45 k-points, spin-polarised): 28 to 33 s each on 16 vCPUs (AMD EPYC), summing to 90 s.", "Together these used 1.9 vCPU-hours."]}}